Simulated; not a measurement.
{"defect": "La in place of Hf", "place": "8.3 Å from the electrode's outer plane at interface 2, in the monoclinic HfO₂", "stack": "monoclinic HfO₂(001) between Ti₃AlC(001) electrodes", "series": ["La in place of the oxide's cation, in a stack of monoclinic HfO₂(001) between Ti₃AlC(001) electrodes, by its depth", "Impurities in place of the oxide's cation in the middle of the oxide, in a stack of monoclinic HfO₂(001) between Ti₃AlC(001) electrodes, by the element", "La in place of the oxide's cation in the middle of the oxide, for monoclinic HfO₂ between electrodes, by the electrode"], "model": "The clean cell has 276 atoms and an area of 132 Å², with sides of 11.5 and 11.6 Å. It repeats the electrode and the oxide with no vacuum, so it's a shorted capacitor with two interfaces, whose outer planes of metal are 18.8 Å apart. The electrode is 5 atomic planes of cubic antiperovskite Ti₃AlC(001), ending in its planes of Ti and Al, as a stand-in for TiAlC. It's strained by −1.7% and −3.0% in the plane, to fit the oxide, which has r²SCAN's lattice. The oxide has its exact formula, with no further oxygen for the electrode. From interface 1 to 2, its planes of 10 cations have 10, 20, 20, 20, 20, 20 and 10 O atoms before, between and after them. The learned potential PET-MAD annealed its faces from 2200 K, with springs that kept the electrode whole and the layers from mixing. r²SCAN took the lowest of 2 such stacks, tried 14 local disturbances on it (none of the last round lowered it by over 0.06 eV), and relaxed its atoms and period. It is one model, and a real interface has many structures.", "method": "Plane-wave PAW DFT, with waves that fade out about a cutoff of 510 eV and end at 561, a shifted 2×2×1 k-mesh and 0.2 eV of Gaussian smearing, extrapolated to none. The meta-GGA r²SCAN and the screened hybrid HSE06 each relaxed all the atoms, and the meta-GGA LAK is a single point on r²SCAN's structures. Each functional's last run had a search for lower electronic states, and a free spin unless a note says otherwise. A hybrid gives the oxide the widest gap of these, and is the least suited to the metal. The learned potential PET-MAD relaxed 14 starts at this site. r²SCAN relaxed 1 of the resulting forms, and then the lowest with its ions moved as for a higher and a lower charge. HSE06 began from r²SCAN's lowest, from any near rival of another charge, and with those moves if a level lay near the Fermi level. Before r²SCAN's lowest form was chosen, another learned potential relaxed 64 distortions of the best so far, which gave no new form to try. The lattice is the clean stack's. Every formation energy includes r²SCAN's step to a 4×4×1 mesh, which is +0.00 eV. The oxide's band edges are its bulk's in the same functional, lined up by the potential at its inner atoms. The cell is neutral, so any charge on the defect comes from the electrodes, whose Fermi level sets it. Every value is for this cell's 7.5 × 10¹³ defects per cm², with no correction to a lone defect. Inside the oxide that density favours smaller charges, lowers a positive defect's levels and raises a negative one's. No value has vibrations or temperature.", "known_errors": "Against 10 measured barriers for electrons, in stacks with stoichiometric interfaces, HSE06 was 1.34 eV off on average (42% of their size), mostly too low. That failed our check, as it did no better between like cases than predicting no change. Against 8 measured barriers for electrons, in stacks with oxidised interfaces, HSE06 was 0.80 eV off on average (25% of their size), mostly too low. That failed our check, as it did no better between like cases than predicting no change. A defect's shift of the barrier had the measured sign in 9 of 9 cases in HSE06, as a median over sites, though 7 of those medians were under 0.1 eV. No formation energy or size of a shift was checked. Where this model's barriers differ from a real gate's, a defect inside the oxide can take another charge there, and its energy differs by about its charge times that. In r²SCAN, doubling the cell's area (at one k-point) lowered the formation energies of charged defects inside the oxide by 0.07 to 0.21 eV in HfO₂ (four cases, averaging 3.5% of their mean size) and by 0.4 to 0.5 eV in SiO₂ (three, 23%). It moved two in amorphous Al₂O₃ by −0.1 and +0.7 eV, the second of which had rebuilt the small cell's glass, and two at an interface by up to 0.06 eV. A harder search, from other random starts, agreed within 0.02 eV in 22 of 23 sampled cases, and lowered one O vacancy in a glass by 1.4 eV (23%). Both used only PET-MAD. Further starts from another learned potential lowered 5 of 50 cases by over 0.1 eV, by a median of 0.4 eV (19%) and up to 4.8, and the method says whether this case had those. No search annealed, so a lower form can still be missed, above all in a glass.", "notes": ["With a free spin HSE06 makes a false magnet of this electrode (0.12 μB on its average atom), so its values here have no spin.", "In LAK and r²SCAN the spins of far atoms differ from the clean stack's, which adds noise to that energy."], "conventions": "A formation energy exchanges atoms with double hcp La and hcp Hf. A solid element has its r²SCAN structure and no spin, and a hybrid's energy for a metal is a doubtful zero. Edges and peaks count from the Fermi level, and the near atoms' places from the defect, with z rising through the oxide from interface 1 to 2. The barrier runs from the Fermi level to the oxide's conduction edge, and HSE06's is for its own relaxed stack. The bands' shift fades towards a far electrode because the two are shorted. A peak is one in the density of Kohn–Sham states on the oxide's atoms near the defect, between −5 and +2.8 eV, and isn't a charge transition level. An orbital of both spins that lay wholly on those atoms would count as two states. The defect's charge state counts from the clean site, and is inferred from the count of electrons, the spin and the electrode's gain of Bader electrons, where those agree. Other charge states are given if they were found within 0.7 eV in r²SCAN, or 0.35 in HSE06. The electrode's gain is a tenth to four fifths of the charge, since the oxide's polarisation offsets part of it, and its outer layer can take part.", "the_site_in_the_clean_stack_in_r²SCAN": [{"atom": "Hf197", "bonds_angstrom": ["O 2.04", "O 2.07", "O 2.12", "O 2.15", "O 2.16", "O 2.22", "O 2.26"], "bader_charge": 2.73}], "formation_energy_eV": {"HSE06": 0.19, "LAK": 0.6, "r²SCAN": 0.37}, "inferred_charge_state": {"HSE06": "−1", "LAK": "−1", "r²SCAN": "−1"}, "electron_barrier_of_the_clean_interface_eV": {"HSE06": 0.85, "LAK": 0.7, "r²SCAN": 0.58}, "agreement_of_the_functionals": {"formation_energy": "the same sign in all, with a spread of 0.41 eV, or 106% of its mean size"}, "relaxed_structure": {"HSE06": {"bonds_angstrom": {"La277": {"O211": 2.24, "O196": 2.27, "O212": 2.35, "O181": 2.37, "O187": 2.42, "O217": 2.45, "O182": 2.46}}, "largest_move_of_a_host_atom_angstrom": {"within 5 Å": 0.35, "beyond": 0.25}, "near_atoms_angstrom": {"La277": [0.0, 0.0, 0.0], "O211": [0.38, -2.02, 0.88], "O196": [2.12, 0.45, -0.67], "O212": [-0.06, 1.76, 1.56], "O181": [0.33, -1.13, -2.06], "O187": [-2.11, -0.39, -1.12], "O217": [-1.68, -0.52, 1.7], "O182": [-0.45, 1.99, -1.37], "O225": [2.38, 0.59, 2.09], "Hf176": [2.33, -0.77, -2.34], "Hf202": [-0.95, 3.32, 0.42], "Hf227": [-0.77, -2.25, 2.58], "Hf167": [-1.45, -1.79, -2.69], "Hf203": [-3.24, -1.39, 0.38], "Hf173": [-2.29, 1.5, -2.27], "Hf232": [-1.48, 1.13, 3.07], "O193": [-2.65, 2.48, -0.36]}}, "r²SCAN": {"bonds_angstrom": {"La277": {"O211": 2.24, "O196": 2.28, "O212": 2.35, "O181": 2.38, "O187": 2.44, "O217": 2.45, "O182": 2.46}}, "largest_move_of_a_host_atom_angstrom": {"within 5 Å": 0.4, "beyond": 0.11}}}, "electrons": {"HSE06": {"oxide_edges_nearest_the_defect_in_the_clean_stack_eV": {"valence": -4.83, "conduction": 0.85}, "those_edges_as_the_layer_of_defects_shifts_them_eV": {"valence": -4.63, "conduction": 1.05}, "peaks_that_it_adds_in_that_gap": "none found", "bader_electrons_gained_by_the_electrode": -0.21, "bader_charges": {"La277": 2.19, "O211": -1.36, "O196": -1.35, "O212": -1.39, "O181": -1.35, "O187": -1.4, "O217": -1.4}, "their_changes_from_the_clean_stack": {"O211": 0.01, "O196": 0.01, "O212": 0.01, "O181": 0.01, "O187": 0.01, "O217": 0.01}, "shift_of_the_oxide's_bands_eV_by_distance_from_that_interface": {"4 Å": 0.05, "7 Å": 0.19, "10 Å": 0.21, "13 Å": 0.15, "15 Å": 0.08}}, "LAK": {"oxide_edges_nearest_the_defect_in_the_clean_stack_eV": {"valence": -4.11, "conduction": 0.7}, "those_edges_as_the_layer_of_defects_shifts_them_eV": {"valence": -3.85, "conduction": 0.96}, "peaks_that_it_adds_in_that_gap": "none found", "bader_electrons_gained_by_the_electrode": -0.21, "bader_charges": {"La277": 2.17, "O211": -1.35, "O196": -1.35, "O212": -1.39, "O181": -1.35, "O187": -1.4, "O217": -1.4}, "their_changes_from_the_clean_stack": {"O211": 0.02, "O196": 0.01, "O212": 0.02, "O181": 0.01, "O187": 0.01, "O217": 0.01}, "spin_on_the_near_atoms_muB": 0.0, "shift_of_the_oxide's_bands_eV_by_distance_from_that_interface": {"4 Å": 0.12, "7 Å": 0.23, "10 Å": 0.26, "13 Å": 0.19, "15 Å": 0.11}}, "r²SCAN": {"oxide_edges_nearest_the_defect_in_the_clean_stack_eV": {"valence": -4.01, "conduction": 0.57}, "those_edges_as_the_layer_of_defects_shifts_them_eV": {"valence": -3.77, "conduction": 0.81}, "peaks_that_it_adds_in_that_gap": "none found", "bader_electrons_gained_by_the_electrode": -0.2, "bader_charges": {"La277": 2.14, "O211": -1.33, "O196": -1.33, "O212": -1.37, "O181": -1.32, "O187": -1.38, "O217": -1.38}, "their_changes_from_the_clean_stack": {"O211": 0.02, "O196": 0.01, "O212": 0.02, "O181": 0.01, "O187": 0.01, "O217": 0.01}, "spin_on_the_near_atoms_muB": 0.0, "shift_of_the_oxide's_bands_eV_by_distance_from_that_interface": {"4 Å": 0.11, "7 Å": 0.22, "10 Å": 0.24, "13 Å": 0.18, "15 Å": 0.1}}}, "run_times": ["search of the defect's forms with the learned potential PET-MAD (276 atoms): 143 s on 16 vCPUs (AMD EPYC).", "relaxation with r²SCAN (276 atoms): 187 s on 16 vCPUs (AMD EPYC).", "single point with r²SCAN, 3 runs (276 atoms): 1,720 to 3,830 s each on 32 vCPUs (AMD EPYC).", "relaxation with r²SCAN, 4 runs (276 atoms): 951 to 1,340 s each on 32 vCPUs (AMD EPYC, Intel Xeon).", "relaxations with a learned potential, and not DFT (276 atoms): 13 s on one shared H100.", "single point with r²SCAN, 2 runs (276 atoms): 85 to 109 s each on one H200.", "single point with HSE06, 4 runs (276 atoms): 97 to 821 s each on one H200.", "relaxation with HSE06, 2 runs (276 atoms): 49 to 51 s each on one H200.", "single point with LAK, 2 runs (276 atoms): 1,757 to 3,438 s each on 32 vCPUs (AMD EPYC, Intel Xeon)."]}